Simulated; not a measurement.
{"material": "amorphous SiO₂/largely crystalline HfO₂ with an oxide layer of 75% W and 25% Ce", "family": "dipole layers between amorphous silica and largely crystalline hafnia", "design": {"dopant": "W", "codopant": "Ce", "share": 25}, "added_cations_1e14_per_cm2": {"Ce": 1.81, "W": 5.44}, "method": "Learned potentials made this structure. NEP89 quenched the two films, and PET-MAD relaxed them, and then, with every mass set to 25 u, melted the middle of the stack at 5000 K, held it at 3200 K for 4.5 ps, cooled it to 1400 K in 9 ps and then to 100 K, and relaxed it. r²SCAN at 500 eV (PAW, Γ point, dipole correction) then relaxed it for up to 12 steps, towards 0.12 eV/Å. Atoms tagged 0 stayed where the potentials put them, and those tagged 2 moved as one body. The undoped stacks' and crystalline oxides' values were calculated beforehand in the DFT code, with the same PAW files. A threshold shift is the vacuum step of a blank, which is the same stack with a layer of HfO₂, less this stack's.", "check_against_measurements": "This method missed its check: for six elements, differences between mean shifts were 0.32 V off, where 0.25 was allowed and predicting no change gives 0.44. That supports a large change's direction, and not its size. The other quantities are unchecked. No measured shift was compared for Ce. No measured shift was compared for W.", "limits": "There is no silicon channel, gate metal or fixed charge, and the layer was put at the interface by hand. The potentials have no explicit long-range electrostatics. PET-MAD's energies favour large dipoles more than r²SCAN's do, so it probably exaggerates differences between layers. The slab's free faces can set its gap. The melt's height is fixed by an assumed volume for each oxide, which the added thickness mostly repeats.", "note": "This is one small glass. Its step scatters from glass to glass by 0.6 to 1.2 V, depending on the layer, so only the mean of many is a prediction. A state's shares are as the DFT code divides it among the atoms, and another division would give other shares.", "zero_of_the_shifts": "The blank only adds HfO₂ to HfO₂, which should shift nothing, yet its vacuum step lies 0.26 ± 0.05 V from that of the stack with no layer, for an unknown cause. So the zero of these shifts is unsure by about that much, and those from the blank were mostly more negative than the measured ones.", "threshold_shift_of_all_cells_V": {"mean": -0.38, "standard_error": 0.066, "cells": 123, "mean_from_the_stack_with_no_layer": -0.108}, "r2SCAN": {"vacuum_step_hafnia_less_silica_eV": -0.191, "slab_gap_eV": 0.545, "highest_filled_state_shares": {"O": 0.95, "Si": 0.0, "Hf": 0.05, "W": 0.0, "Ce": 0.0}, "lowest_empty_state_shares": {"O": 0.03, "Si": 0.0, "Hf": 0.0, "W": 0.0, "Ce": 0.97}, "threshold_shift_V": -1.179, "largest_force_left_eV_per_angstrom": 0.095, "dopants": {"Ce": {"effective_coordination_number": 2.99, "oxygen_bond_angstrom": 2.028, "share_of_its_oxygens_on_Si": 0.71, "share_of_its_oxygens_on_Hf": 0.0}, "W": {"effective_coordination_number": 4.15, "oxygen_bond_angstrom": 1.807, "share_of_its_oxygens_on_Si": 0.22, "share_of_its_oxygens_on_Hf": 0.52}}, "Si_O_Si_bridges": 43, "oxygens_on_one_Si": 10, "O_O_bonds": 0}, "structure_from_the_learned_potentials": {"cell_angstrom": [10.5, 10.5, 30.0], "elements": "O O Si O O O O Si Si O O Si O O O Si O O Si Si Si O O Si O O O Si O O Si Si O O O O O Si Si O O O Si Si O O Si O O Si O O O O O O O O O Si O Si Si O O O O Si Si O O Si Hf O O O Hf Hf O O O Hf O Hf O Hf Hf O O Hf Hf O O O O Hf O O O O Hf Hf O Hf Hf O O O O O O O O O Hf Hf Hf Hf O O O O O Hf O O Hf O O O O Hf O O O Hf Hf O O O Hf O O O O W O O O W W O O O O O O O O O O O O O O O W W O O W Ce O Ce", "tags": "100010111010110001101101111100110011101101010001000101011110010100001000112212121111212222222122211212122112112211121222122111111112122211221221111111111111111111111111111111", "positions_angstrom": [[6.917, 9.464, 12.488], [0.514, 7.755, 7.825], [7.578, 5.099, 5.864], [5.448, 2.96, 7.218], [2.604, 10.202, 11.007], [6.96, 9.418, 5.647], [9.777, 0.676, 15.309], [10.498, 10.461, 14.039], [2.122, 9.101, 9.914], [1.35, 4.02, 5.279], [8.178, 6.143, 15.023], [0.034, 3.964, 6.264], [0.404, 1.566, 10.556], [3.203, 7.906, 10.077], [3.249, 5.728, 5.51], [6.077, 6.374, 8.118], [7.47, 6.648, 5.29], [9.858, 6.348, 9.565], [9.41, 1.33, 10.009], [3.808, 7.034, 6.274], [6.953, 2.602, 11.004], [8.466, 2.641, 10.397], [5.039, 7.69, 5.445], [8.377, 9.565, 11.85], [1.962, 6.545, 12.011], [0.681, 8.468, 10.451], [6.008, 1.95, 9.889], [5.303, 4.968, 10.4], [6.71, 7.757, 7.551], [0.316, 5.029, 7.455], [5.336, 0.784, 9.018], [5.908, 8.302, 13.016], [4.504, 6.445, 7.648], [2.979, 3.756, 7.351], [8.663, 8.156, 11.117], [10.018, 6.301, 12.173], [1.078, 4.02, 12.204], [4.164, 3.02, 8.175], [0.9, 5.532, 12.689], [9.456, 9.844, 13.007], [4.05, 3.232, 5.027], [7.125, 1.212, 14.826], [5.555, 2.891, 5.612], [9.998, 7.333, 10.84], [9.461, 0.794, 8.458], [3.743, 1.508, 8.583], [9.966, 0.881, 6.928], [5.013, 10.078, 10.045], [0.534, 10.145, 6.616], [2.902, 4.169, 5.759], [2.411, 9.718, 8.355], [6.128, 6.157, 9.683], [6.595, 4.036, 5.099], [6.443, 4.171, 11.235], [0.008, 2.388, 6.652], [8.251, 0.702, 19.156], [8.501, 0.199, 10.743], [4.068, 5.631, 11.162], [1.893, 5.883, 9.369], [0.559, 6.25, 8.466], [9.084, 4.483, 5.698], [4.208, 10.092, 11.479], [1.488, 8.949, 7.269], [4.505, 3.966, 9.423], [8.576, 0.774, 6.118], [6.12, 1.372, 5.436], [6.996, 5.216, 7.399], [7.029, 0.372, 6.372], [2.791, 6.444, 10.629], [2.605, 8.134, 6.384], [6.599, 0.377, 7.997], [6.583, 7.89, 5.926], [4.13, 0.998, 17.463], [8.257, 9.09, 21.359], [6.509, 5.575, 24.965], [1.59, 0.327, 23.159], [4.351, 4.059, 20.827], [2.701, 9.074, 23.441], [8.244, 5.469, 21.398], [9.366, 3.825, 22.961], [5.392, 2.56, 17.356], [1.66, 5.676, 19.534], [4.599, 1.397, 15.163], [9.688, 3.69, 20.905], [4.066, 2.077, 24.929], [1.627, 8.978, 19.538], [0.114, 0.323, 24.546], [4.12, 0.328, 22.965], [9.315, 2.076, 24.92], [2.704, 2.076, 23.45], [7.951, 5.574, 23.437], [9.314, 5.579, 24.916], [6.51, 9.07, 24.966], [3.098, 2.139, 20.983], [1.258, 2.075, 24.973], [5.365, 0.321, 24.55], [4.117, 3.824, 22.966], [2.918, 9.115, 21.297], [8.24, 7.049, 19.332], [6.836, 3.822, 23.158], [4.279, 7.397, 20.893], [5.364, 7.322, 24.543], [3.02, 0.128, 19.266], [5.364, 3.823, 24.551], [7.952, 2.074, 23.443], [0.478, 7.298, 19.339], [2.91, 5.583, 21.311], [1.587, 3.825, 23.16], [5.498, 5.812, 20.694], [5.442, 8.95, 20.682], [9.364, 7.323, 22.954], [6.837, 0.323, 23.156], [0.207, 5.489, 20.946], [2.684, 2.29, 18.096], [7.083, 2.21, 18.814], [0.112, 3.824, 24.549], [4.609, 4.425, 17.297], [2.701, 5.576, 23.443], [1.256, 5.577, 24.967], [9.368, 0.328, 22.958], [3.036, 4.009, 15.828], [4.115, 7.322, 22.959], [6.509, 2.071, 24.97], [4.44, 0.09, 20.748], [8.292, 2.078, 21.39], [0.355, 1.895, 21.069], [9.28, 0.288, 20.793], [5.973, 3.258, 20.194], [6.334, 4.996, 17.88], [5.937, 3.764, 14.443], [2.458, 0.486, 16.126], [0.112, 7.324, 24.541], [5.422, 0.833, 19.136], [1.583, 7.325, 23.149], [4.067, 9.072, 24.916], [7.951, 9.073, 23.435], [7.228, 5.441, 19.593], [0.968, 5.591, 14.333], [6.835, 7.324, 23.148], [1.258, 9.071, 24.966], [9.483, 7.374, 20.803], [9.316, 9.075, 24.911], [4.065, 5.577, 24.921], [0.292, 3.253, 15.98], [4.235, 9.405, 17.065], [8.533, 2.048, 15.365], [0.18, 9.205, 20.87], [6.641, 1.992, 12.457], [4.257, 0.937, 12.335], [5.168, 8.001, 16.278], [5.164, 2.294, 13.749], [0.615, 0.501, 19.041], [8.458, 3.801, 19.324], [5.892, 8.459, 14.65], [4.506, 6.336, 16.437], [0.753, 9.18, 14.702], [1.515, 8.675, 17.436], [3.268, 8.185, 15.077], [1.289, 5.511, 17.389], [6.518, 7.992, 17.3], [3.726, 3.17, 13.129], [0.958, 3.583, 19.437], [6.331, 6.808, 12.681], [3.574, 4.587, 19.001], [3.007, 7.359, 19.359], [1.05, 0.991, 13.411], [1.676, 1.857, 19.608], [2.141, 9.263, 15.905], [8.794, 3.304, 14.134], [4.498, 8.766, 12.348], [1.363, 4.598, 15.874], [7.65, 5.272, 13.536], [8.106, 2.576, 16.997], [2.009, 2.079, 11.937]]}, "structure_after_r2SCAN": {"cell_angstrom": [10.5, 10.5, 30.0], "elements": "O O Si O O O O Si Si O O Si O O O Si O O Si Si Si O O Si O O O Si O O Si Si O O O O O Si Si O O O Si Si O O Si O O Si O O O O O O O O O Si O Si Si O O O O Si Si O O Si Hf O O O Hf Hf O O O Hf O Hf O Hf Hf O O Hf Hf O O O O Hf O O O O Hf Hf O Hf Hf O O O O O O O O O Hf Hf Hf Hf O O O O O Hf O O Hf O O O O Hf O O O Hf Hf O O O Hf O O O O W O O O W W O O O O O O O O O O O O O O O W W O O W Ce O Ce", "tags": "100010111010110001101101111100110011101101010001000101011110010100001000112212121111212222222122211212122112112211121222122111111112122211221221111111111111111111111111111111", "positions_angstrom": [[6.931, 9.554, 12.4], [0.514, 7.755, 7.825], [7.578, 5.099, 5.864], [5.448, 2.96, 7.218], [2.61, 10.246, 10.987], [6.96, 9.418, 5.647], [9.887, 0.796, 15.238], [10.556, 10.491, 14.002], [2.14, 9.126, 9.916], [1.35, 4.02, 5.279], [8.112, 6.374, 14.954], [0.034, 3.964, 6.264], [0.475, 1.736, 10.422], [3.222, 7.93, 10.062], [3.249, 5.728, 5.51], [6.077, 6.374, 8.118], [7.47, 6.648, 5.29], [9.862, 6.368, 9.565], [9.464, 1.412, 9.982], [3.808, 7.034, 6.274], [6.984, 2.638, 10.974], [8.476, 2.701, 10.324], [5.039, 7.69, 5.445], [8.429, 9.608, 11.857], [1.99, 6.63, 12.01], [0.693, 8.509, 10.427], [6.025, 1.963, 9.879], [5.294, 4.984, 10.398], [6.71, 7.757, 7.551], [0.316, 5.029, 7.455], [5.346, 0.793, 9.023], [5.934, 8.404, 12.986], [4.504, 6.445, 7.648], [2.979, 3.756, 7.351], [8.669, 8.224, 11.053], [10.046, 6.407, 12.169], [1.073, 4.132, 12.2], [4.164, 3.02, 8.175], [0.916, 5.644, 12.706], [9.483, 9.764, 13.062], [4.05, 3.232, 5.027], [7.251, 1.401, 14.832], [5.555, 2.891, 5.612], [10.002, 7.39, 10.816], [9.461, 0.794, 8.458], [3.743, 1.508, 8.583], [9.966, 0.881, 6.928], [5.017, 10.088, 10.034], [0.534, 10.145, 6.616], [2.902, 4.169, 5.759], [2.411, 9.718, 8.355], [6.124, 6.166, 9.68], [6.595, 4.036, 5.099], [6.434, 4.186, 11.218], [0.008, 2.388, 6.652], [8.392, 0.862, 19.111], [8.656, 0.296, 10.825], [4.052, 5.635, 11.153], [1.895, 5.895, 9.372], [0.559, 6.25, 8.466], [9.084, 4.483, 5.698], [4.207, 10.166, 11.465], [1.488, 8.949, 7.269], [4.503, 3.977, 9.414], [8.576, 0.774, 6.118], [6.12, 1.372, 5.436], [6.996, 5.216, 7.399], [7.029, 0.372, 6.372], [2.796, 6.479, 10.625], [2.605, 8.134, 6.384], [6.599, 0.377, 7.997], [6.583, 7.89, 5.926], [4.242, 1.151, 17.493], [8.39, 9.261, 21.323], [6.66, 5.744, 24.938], [1.741, 0.496, 23.132], [4.499, 4.24, 20.803], [2.852, 9.243, 23.414], [8.39, 5.625, 21.355], [9.518, 3.994, 22.934], [5.509, 2.694, 17.295], [1.802, 5.844, 19.515], [4.704, 1.461, 15.055], [9.816, 3.87, 20.873], [4.218, 2.246, 24.902], [1.767, 9.146, 19.508], [0.266, 0.492, 24.519], [4.271, 0.496, 22.938], [9.467, 2.245, 24.893], [2.855, 2.245, 23.423], [8.102, 5.743, 23.41], [9.465, 5.748, 24.889], [6.662, 9.239, 24.938], [3.24, 2.312, 20.96], [1.409, 2.244, 24.946], [5.517, 0.49, 24.523], [4.269, 3.993, 22.939], [3.054, 9.278, 21.27], [8.387, 7.202, 19.293], [6.988, 3.991, 23.131], [4.414, 7.567, 20.867], [5.516, 7.49, 24.516], [3.17, 0.285, 19.242], [5.516, 3.992, 24.524], [8.104, 2.242, 23.416], [0.628, 7.463, 19.323], [3.056, 5.755, 21.284], [1.739, 3.994, 23.133], [5.635, 5.99, 20.653], [5.574, 9.119, 20.64], [9.516, 7.492, 22.927], [6.988, 0.492, 23.129], [0.358, 5.653, 20.926], [2.822, 2.477, 18.089], [7.229, 2.372, 18.792], [0.264, 3.993, 24.522], [4.741, 4.572, 17.28], [2.852, 5.745, 23.416], [1.408, 5.746, 24.94], [9.52, 0.497, 22.931], [3.153, 4.18, 15.798], [4.266, 7.491, 22.932], [6.661, 2.24, 24.942], [4.575, 0.248, 20.744], [8.425, 2.248, 21.347], [0.505, 2.055, 21.046], [9.403, 0.443, 20.761], [6.117, 3.457, 20.151], [6.463, 5.145, 17.84], [5.929, 3.876, 14.366], [2.576, 0.66, 16.118], [0.263, 7.493, 24.514], [5.55, 1.025, 19.144], [1.735, 7.494, 23.122], [4.218, 9.241, 24.889], [8.102, 9.242, 23.408], [7.36, 5.602, 19.553], [1.006, 5.712, 14.338], [6.986, 7.493, 23.121], [1.41, 9.24, 24.938], [9.618, 7.536, 20.762], [9.468, 9.244, 24.884], [4.217, 5.746, 24.894], [0.434, 3.345, 15.958], [4.371, 9.572, 17.026], [8.678, 2.205, 15.354], [0.313, 9.385, 20.82], [6.712, 2.037, 12.436], [4.285, 1.059, 12.236], [5.307, 8.156, 16.254], [5.203, 2.398, 13.674], [0.781, 0.677, 18.988], [8.599, 3.969, 19.287], [6.023, 8.585, 14.607], [4.629, 6.501, 16.446], [0.905, 9.292, 14.69], [1.68, 8.81, 17.408], [3.428, 8.36, 15.038], [1.363, 5.647, 17.371], [6.671, 8.157, 17.254], [3.704, 3.244, 13.073], [1.072, 3.746, 19.408], [6.301, 6.909, 12.604], [3.714, 4.762, 18.977], [3.149, 7.522, 19.33], [1.037, 1.008, 13.232], [1.807, 2.034, 19.601], [2.302, 9.427, 15.89], [8.878, 3.499, 14.149], [4.496, 8.884, 12.381], [1.469, 4.722, 15.87], [7.634, 5.411, 13.527], [8.256, 2.748, 16.981], [2.046, 2.211, 11.88]]}, "run_times": ["melt and quench of 2 cells with the learned potential PET-MAD, 64 runs (174 atoms): 2,205 to 5,605 s each on 4 vCPUs (AMD EPYC, Intel Xeon).", "r²SCAN relaxation, 128 runs (174 atoms): 479 to 16,549 s each on 16 vCPUs (AMD EPYC, Intel Xeon).", "HSE06 single point, 4 runs (174 atoms): 662 to 1,140 s each on 16 vCPUs (AMD EPYC, Intel Xeon)."]}